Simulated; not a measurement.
{"formula": "MgBeB14", "space_group": "Imma", "property": "spin–orbit splittings at the band edges", "method": {"name": "r²SCAN with spin–orbit coupling", "program": "dft", "known_error": "In our tests on 11 semiconductors with no atom heavier than tellurium, r²SCAN's split-off energies were typically 5% under the measured ones (in Carrier and Wei, arXiv:cond-mat/0403409), while its gaps are usually too narrow, and its spin splittings have had only one test against measurement (Sakano et al., arXiv:1205.3005)."}, "notes": ["The bands, and so the gap, were made self-consistent with spin–orbit coupling, with no atom moved.", "The crystal has an inversion, which with time reversal keeps every level twofold, so no band's spins are split.", "Coordinates of k are in the reciprocal axes of the conventional cell.", "The remaining notes are on the crystal's structure and ground state.", "The gap in r²SCAN is typically 20 to 30% too narrow, by our tests."], "structure": {"cell": {"a": 5.766, "b": 10.166, "c": 8.097}, "sites": [["Mg", "4e", 0, 0.25, 0.6353], ["Be", "4c", 0.25, 0.25, 0.25], ["B", "8h", 0, 0.0882, 0.1718], ["B", "8h", 0, 0.156, 0.3708], ["B", "8h", 0, 0.1665, 0.9722], ["B", "16j", 0.1599, 0.0632, 0.8381], ["B", "16j", 0.2476, 0.0812, 0.4532]], "relaxed_in": "r²SCAN", "starting_structure": "a calculated one from the Alexandria database"}, "values": {"r²SCAN_gap_without_the_coupling_eV": 1.19, "r²SCAN_gap_with_the_coupling_eV": 1.19, "valence_top_at": "near k = (0, 0, 0.54)", "conduction_bottom_at": "near k = (0.32, 0, 0.08)", "valence_spin_splitting_meV": 0, "valence_spin_splitting_coefficient_α_eV_Å": 0, "conduction_spin_splitting_meV": 0, "conduction_spin_splitting_coefficient_α_eV_Å": 0}, "ground_state": {"method": "r²SCAN", "program": "dft", "energy_above_hull_meV_per_atom": 0, "magnetic_order": "none"}, "notes_on_the_results": {"notes": ["Without the coupling, neither edge is a threefold level that lies clear of the other bands, so no split-off energy is given."]}, "run_times": {"this_property": ["r²SCAN+SOC single point with band energies (32 atoms, 45 k-points, with a search for the band edges over many further k-points): 15 s on 16 vCPUs (Intel Xeon)."]}}